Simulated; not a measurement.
{"formula": "Cs2SnIBr5", "space_group": "I4mm", "property": "Bader charges", "method": {"name": "r²SCAN+rVV10, with Bader's analysis of the density", "program": "our DFT code", "known_error": "In our tests on over 100 crystals, our DFT code's and VASP's mean charges of an element differed by 0.01 e in the median, and by about 0.3 e at most, in perchlorates, where our DFT code's match a calculation with all the electrons."}, "notes": ["A Bader charge is not an oxidation state: in a salt it's usually smaller, and in an alloy it also counts how the atoms share the space.", "Our own script averages the atoms' charges, and gives any maximum of the density on a bond between two like atoms of a non-metal or metalloid to those atoms.", "The values leave out spin–orbit coupling.", "The remaining notes are on the crystal's structure and ground state.", "The gap of a halide in r²SCAN+rVV10 is typically 25 to 35% too narrow, by our tests.", "With spin–orbit coupling a gap in r²SCAN+rVV10 is usually too narrow, so it needn't be nearer the real one than the gap without."], "values": {"mean_charges_e": {"Cs": 0.85, "Sn": 1.71, "I": -0.47, "Br": -0.59}, "mean_basin_volumes_Å3": {"Cs": 38.1, "Sn": 15.0, "I": 44.8, "Br": 38.4}}, "structure": {"cell": {"a": 7.784, "c": 10.842}, "sites": [["Cs", "4b", 0, 0.5, 0], ["Sn", "2a", 0, 0, 0.2497], ["I", "2a", 0, 0, 0.511], ["Br", "2a", 0, 0, 0.008], ["Br", "8c", 0.2392, 0.2392, 0.2501]], "relaxed_in": "r²SCAN+rVV10", "starting_structure": "a calculated one from the Alexandria database"}, "ground_state": {"method": "r²SCAN+rVV10", "program": "our DFT code", "energy_above_hull_meV_per_atom": 7, "magnetic_order": "none"}, "run_times": {"this_property": ["Our DFT code, r²SCAN+rVV10 single point with Bader charges (9 atoms, 5×5×5 k-mesh): 40 s on 4 vCPUs (Intel Xeon)."]}}